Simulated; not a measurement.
{"formula": "MgNi5B2", "space_group": "Immm", "property": "relaxed structure and formation energy", "method": {"name": "r²SCAN", "program": "dft", "known_error": "On alloys and other crystals with few anions or none in our tests, it missed measured formation enthalpies by 0.05 eV per atom and volumes by 1.5% on average. Its competing phases and elements may have used any of our builds. Put on one zero, their energies agreed within 0.13 meV per atom in nine of ten, but about one magnetic run in fifty ended in another state."}, "notes": ["DFT took every step of the relaxation. No distortion of lower symmetry was looked for, except any that an order of spins or orbitals brings, so the crystal may be unstable against one.", "The hull is built from a list of measured and predicted phases of these elements, in the same method. Most of those were relaxed by a learned potential and then loosely by DFT, which in a few left the potential's cell as it was.", "In our tests the cohesive energies of 22 transition metals missed by 0.4 eV per atom on average, and a compound carries its elements' errors in proportion.", "The states at the Fermi level are averaged over about 0.1 eV.", "A label such as Ni1 counts that element's sites, in the structure's order.", "The formation energy is relative to hcp Mg, ferromagnetic fcc Ni and α-rhombohedral B.", "Our list of phases has no other structure of this formula, so none was compared."], "caution": "Some of these results are doubtful; see the notes after them.", "structure": {"cell": {"a": 3.276, "b": 5.774, "c": 8.761}, "sites": [["Mg", "2a", 0, 0, 0], ["Ni", "2d", 0.5, 0, 0.5], ["Ni", "8l", 0, 0.2055, 0.3468], ["B", "4j", 0.5, 0, 0.2736]], "relaxed_in": "r²SCAN", "before_relaxation": {"source": "a calculated one from the Alexandria database", "space_group": "Immm", "cell": {"a": 3.284, "b": 5.518, "c": 9.41}, "sites": [["Mg", "2a", 0, 0, 0], ["Ni", "2d", 0.5, 0, 0.5], ["Ni", "8l", 0, 0.2186, 0.3471], ["B", "4j", 0.5, 0, 0.2884]]}}, "values": {"formation_energy_eV_per_atom": -0.238, "energy_above_hull_meV_per_atom": 86, "cohesive_energy_eV_per_atom": 4.91, "band_gap_eV": 0.0, "states_at_fermi_level_per_eV_per_atom": 0.44, "unenhanced_sommerfeld_coefficient_mJ_per_K2_per_mol_of_atoms": 1.03, "density_g_per_cm3": 6.8, "volume_Å3_per_atom": 10.36, "magnetic_order": "none", "dimensions_of_bonding": 3, "is_polar": false, "nearest_neighbours_Å": {"Ni–B": 1.98, "Mg–Ni": 2.72}, "neighbours": {"Mg": "10 Ni (8 at 2.72 and 2 at 2.89 Å) and 4 B at 2.90 Å", "Ni1": "2 B at 1.98 Å (180° apart), 8 Ni at 2.43 Å and 2 Mg at 2.89 Å", "Ni2": "3 B (1 at 2.00 and 2 at 2.12 Å), 6 Ni at 2.37 to 2.68 Å and 2 Mg at 2.72 Å", "B": "7 Ni (1 at 1.98, 2 at 2.00 and 4 at 2.12 Å) and 2 Mg at 2.90 Å"}, "shortest_distances_of_other_pairs_Å": {"Mg–Mg": 3.28}, "lowest_mixture_of_other_formulas": [{"formula": "Mg3Ni20B6", "space_group": "Fm-3m", "share_of_atoms": 0.659, "formation_energy_eV_per_atom": -0.289, "structure_is_from": "the Materials Project"}, {"formula": "MgNi3B2", "space_group": "P6_422", "share_of_atoms": 0.341, "formation_energy_eV_per_atom": -0.393, "structure_is_from": "the Materials Project"}], "energy_above_that_mixture_meV_per_atom": 86}, "notes_on_the_results": {"notes": ["Started from a learned potential's guess instead, DFT relaxes the crystal into another form, which isn't clearly lower.", "No lower state came from starting with parallel spins."]}, "run_times": {"relaxation_and_ground_state": ["The learned potential PET-OMat, first guess at the structure, which DFT may not use (8 atoms): 12 s on 4 vCPUs (Intel Xeon).", "r²SCAN single point, 10 runs (8 atoms): from 5 s (384 k-points, light settings) to 11 s (384 k-points, spin-polarised, light settings) on 4 vCPUs, summing to 89 s.", "r²SCAN relaxation, 2 runs (8 atoms): 8 s (540 k-points, 4 steps) and 11 s (480 k-points, 7 steps) on 16 vCPUs (AMD EPYC).", "r²SCAN relaxation, 2 runs (8 atoms, 192 k-points): 7 s (2 steps) and 11 s (8 steps) on 4 vCPUs (Intel Xeon).", "r²SCAN single point with band energies (8 atoms, 540 k-points, bands at 408 k-points): 10 s on 16 vCPUs (AMD EPYC).", "Together these used 16 vCPU-minutes."]}}